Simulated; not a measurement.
{"formula": "Ag4SeS", "space_group": "P4mm", "property": "piezoelectric response", "method": {"name": "r²SCAN, from the Berry phases and stresses of strained cells, the Born charges and the vibrations at Γ, at 0 K", "program": "dft", "known_error": "In our tests of r²SCAN on three crystals like wurtzite, d₃₃ was 2 to 20% from the measured one, and a soft crystal's coefficients, or those whose electrons' and atoms' parts largely cancel, can be much further off."}, "notes": ["The coefficients are the independent ones of one domain, in Voigt's notation, with x along a and y in the plane of a and b. e is for a held strain, and d for a free crystal. Both change sign in the inverted crystal.", "The remaining notes are on the crystal's structure and ground state.", "r²SCAN puts Cu's and Ag's filled d levels too high, so such a compound's gap is typically 0.6 to 1.1 eV too narrow, and can close."], "caution": "Some of these results are doubtful; see the notes after them.", "values": {"largest_longitudinal_e_C_per_m2": 0.08, "largest_longitudinal_d_pC_per_N": null, "largest_shear_d_pC_per_N": null, "size_of_hydrostatic_d_pC_per_N": 1.9, "largest_longitudinal_g_mV_m_per_N": null, "largest_thickness_coupling_k2_percent": 0.1, "largest_shear_thickness_coupling_k2_percent": null, "largest_clamped_film_e31f_C_per_m2": null, "largest_harvesting_figure_GPa": null, "e_C_per_m2": {"e15": -0.12, "e31": 0.03, "e33": 0.05}, "d_pC_per_N": null, "elastic_constants_GPa": {"C11": 64.0, "C12": 21.1, "C13": 13.5, "C33": 26.2, "C44": 2.6, "C66": 29.2}}, "structure": {"cell": {"a": 5.831, "c": 4.154}, "sites": [["Ag", "4d", 0.2517, 0.2517, 0], ["Se", "1a", 0, 0, 0.3566], ["S", "1b", 0.5, 0.5, 0.678]], "relaxed_in": "r²SCAN", "starting_structure": "a calculated one from the Open Quantum Materials Database"}, "ground_state": {"method": "r²SCAN", "program": "dft", "energy_above_hull_meV_per_atom": 16, "magnetic_order": "none"}, "notes_on_the_results": {"notes": ["Strain coefficients, for a free crystal, as calculated but too unsure to count: d₁₅ = −48.0, d₃₁ = 0.0 and d₃₃ = 1.8 pC/N.", "The longitudinal e is largest in size along any direction 59° from c, at −0.08 C/m². Of that, +0.01 comes from the electrons with the atoms held, and −0.09 from the atoms' shifts, to which the vibration at 274 cm⁻¹ (73% S and 25% Ag, by kinetic energy) gives −0.12.", "A plate's most nearly longitudinal thickness vibration has a coupling k² of up to 0.1%, with the plate's normal along c. Along it, the static permittivity with the cell held is 7.7, and the stiffness against stretching is 26 GPa. A shear thickness vibration's k² is too unsure to count as a result, since a small error in the forces would change it by more than a quarter.", "A clamped film's transverse coefficient e₃₁,f is too unsure to count as a result, since a small error in the forces would change it by more than a quarter.", "The strain coefficients d are too unsure to count one by one, since together they would change by more than a quarter with C₁₁, C₂₂, … C₆₆ each 1 GPa stiffer and the vibrations stiffer by their likely error. Most of that change comes from the elastic constants. So stiffened, the largest longitudinal d would be 9.9 pC/N, a plate's largest voltage coefficient g would be 96.2 mV m/N and the largest shear coefficient would be 26.5 pC/N. The hydrostatic coefficient, which is the polarisation that an equal pressure on all sides gives, is less sensitive, and is 1.9 pC/N in size. For a field along the polar axis, in whichever sense gives the larger result, the least of the three principal strain coefficients is 0.0 pC/N. That is no further from zero than its error of 0.8 pC/N, so its sign isn't settled.", "Those oversensitive figures came out as follows: the shear k² 4.4%, e₃₁,f 0.21 C/m², e₃₁,f²/ε 0.4 GPa, the largest longitudinal d 18.1 pC/N, a plate's largest g 164.2 mV m/N and the largest shear coefficient 48.0 pC/N.", "The lowest vibration at Γ, at 15 cm⁻¹, is too near zero to tell whether the crystal would distort.", "The remaining notes are on the crystal's structure and ground state.", "The crystal's relaxation began in space group P1 with 6 atoms in the primitive cell, and ended within 0.03 Å of the higher symmetry of space group P4mm."]}, "run_times": {"this_property": ["r²SCAN DFPT Γ-point phonons, permittivity and Born charges with their ground state (6 atoms, 112 k-points, 10×10×10 k-mesh for the density and further k-points of its own for the field's response): 4.0 min on 16 vCPUs (Intel Xeon).", "r²SCAN DFPT Γ-point phonons with their ground state (6 atoms, 432 k-points): 4.3 min on 16 vCPUs (AMD EPYC).", "r²SCAN single point with Berry-phase polarisation, 13 runs (6 atoms, 288 k-points): 59 s to 2.0 min each on 4 vCPUs (Intel Xeon), summing to 19 min.", "Together these used 3.5 vCPU-hours."]}}